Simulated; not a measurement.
{"formula": "La5Zn4Ge", "space_group": "P4/mmm", "property": "optical response and colour of a metal", "method": {"name": "r²SCAN", "program": "dft", "known_error": "In our tests on 21 metals, its reflectance near 633 nm missed the measured one by 4 percentage points in the median, but by 19 to 28 in copper, TiN and AuAl₂, and in an earlier test by 38 in VN."}, "notes": ["The spectrum is that of independent particles, without local fields or spin–orbit coupling. The free electrons' damping isn't calculated, but taken as 0.1 eV. The transitions between bands are smeared by 0.1 eV, and their lifetimes, which would smooth peaks and dips, are left out.", "A reflectance is a flat surface's at normal incidence, and the colour is that of its mirror reflection in daylight. They and ε are means over polarisations. The film is free-standing and has that mean ε, and the sunlight is AM1.5G. The sphere is far smaller than the wavelength, and a value for a range is a mean over photon energy. The dip is the lowest clear local minimum from 390 to 750 nm, and its place is only rough.", "r²SCAN misplaces the f levels of La, so the transitions from or to them are unreliable.", "The lowest plasmon is taken as the first energy at which ε₁ rises through zero with an ε₂ under 2, or under 5 if that zero is sharp. The strongest peak of energy loss can lie far higher. Over 8 eV ε₁ often grazes zero, so the plasmon can be many eV wide, and another zero could have counted. Its energy hasn't been tested against measurement."], "values": {"unscreened_plasma_energy_of_free_electrons_eV": 2.82, "least_unscreened_plasma_energy_over_polarisations_eV": 2.0, "polarisation_of_plasmon_and_onset": "across c", "lowest_plasmon_eV": 11.95, "interband_onset_eV": null, "reflectance_percent": {"450 nm": 56, "550 nm": 61, "633 nm": 58, "650 nm": 58}, "permittivity_at_633_nm": {"ε1": -3.4, "ε2": 22}, "dip_in_reflectance": {"wavelength_nm": 720, "reflectance_percent": 57}, "interband_ε2": {"0.5 eV": 78, "0.75 eV": 40, "1 eV": 28, "1.25 eV": 35, "1.5 eV": 27, "2 eV": 22, "3 eV": 10, "5 eV": 6.3}, "plasmonic_quality_−ε1/ε2_at_633_nm": 0.15, "colour_CIELAB": {"L*": 82, "a*": -4, "b*": 4, "C*": 6}, "sunlight_absorbed_by_an_opaque_piece_percent": 39, "daylight_through_a_10_nm_film_percent": 21, "width_of_hyperbolic_range_eV": 0.0, "absorption_of_a_small_sphere_in_water_um2_per_um3": {"400 to 700 nm": 19, "700 to 1350 nm": 5.1}, "mean_interband_ε2_from_800_to_2500_nm": 38}, "structure": {"cell": {"a": 3.828, "c": 18.171}, "sites": [["La", "1a", 0, 0, 0], ["La", "2g", 0, 0, 0.202], ["La", "2g", 0, 0, 0.4108], ["Zn", "2h", 0.5, 0.5, 0.1028], ["Zn", "2h", 0.5, 0.5, 0.2992], ["Ge", "1d", 0.5, 0.5, 0.5]], "relaxed_in": "r²SCAN", "starting_structure": "a calculated one from the Alexandria database"}, "ground_state": {"method": "r²SCAN", "program": "dft", "energy_above_hull_meV_per_atom": 72, "magnetic_order": "none"}, "notes_on_the_results": {"notes": ["The free electrons' plasma energy is 2.82 eV (3.2 across c and 2.0 along c). The plasmon is given for light polarised across c, where the crystal conducts best. That polarisation's ε₁ first rises through zero at 1.03 eV, but with an ε₂ of 30 that is too damped to count as a plasmon. The lowest zero that is sharp, or has little loss, is the plasmon at 11.95 eV.", "For light polarised across c, the ε₂ of the transitions between bands is already over 1 at 0.3 eV, the lowest energy that is looked at, so no onset is given. A clear window, in which it stays under 1 just above the plasmon, is looked for only where the plasmon lies under 5 eV.", "The absorption of a small sphere of it in water has no strong, clear peak between 0.5 and 5 eV, but rises to 77 μm² per μm³ by 5 eV. The sphere's plasmon needs ε₁ near −3.5 and a small ε₂.", "From 1.21 eV to 1.35 eV, ε₁ is negative for one polarisation and positive for another, and that is the widest of several such stretches. But to count as hyperbolic it has to be larger in size than ε₂ in both, and no such range is 0.05 eV wide. Within that stretch it comes nearest at 1.30 eV, where ε is −2.9 + 33i across c and 4.1 + 40i along c."]}, "run_times": {"this_property": ["r²SCAN single point with independent-particle optics (10 atoms, 256 k-points, 128-point k-mesh for the optics, 195 bands, k·p interpolation between the k-points): 3.2 min on 4 vCPUs (Intel Xeon)."]}}